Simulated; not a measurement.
{"formula": "Ni3V2O8", "space_group": "Cmce", "property": "relaxed structure and ground state", "method": {"name": "r²SCAN0", "program": "dft", "in_general": "The crystal is relaxed with density functional theory in a plane-wave PAW code, using r²SCAN0, a hybrid of r²SCAN with a quarter of exact exchange, with spin. DFT starts from a learned potential's guess (PET-MAD or PET-OMat) where that lies near the starting structure, and from the starting structure too where the guess goes far. A few collinear magnetic orders are tried wherever a moment survives, and the relaxation keeps the starting symmetry unless such an order lowers it. All this is at 0 K, for perfectly ordered crystals, without zero-point energy, spin–orbit coupling, a Hubbard U or long-range dispersion forces. Here r²SCAN relaxes each crystal first and searches its magnetic orders. r²SCAN0 then relaxes it again on a coarser k-mesh, and its energy is corrected to the usual mesh by the change that r²SCAN shows between the two. In HSE06, where we tested it, that leaves an error of about 2 meV per atom in an insulator, and up to 20 in a metal. Where both functionals give a crystal no moments and a gap of over 0.15 eV, and r²SCAN shows that the coarser mesh displaces its structure, that is corrected in the same way.", "caveats": ["Elemental Ni's magnetic order and energy are in doubt, since its d orbitals have several states. In our tests in HSE06, a ferromagnet of lower symmetry lay 0.05 eV per atom below the cubic one that was compared."]}, "notes": ["Elemental Ni's magnetic order and energy are in doubt, since its d orbitals have several states. In our tests in HSE06, a ferromagnet of lower symmetry lay 0.05 eV per atom below the cubic one that was compared."], "values": {"volume_Å3_per_atom": 10.51, "density_g_per_cm3": 4.93, "band_gap_eV": 5.35, "least_direct_gap_eV": 5.41, "magnetic_order": "ferrimagnetic", "net_spin_moment_μB_per_formula_unit": 2.0, "largest_atomic_spin_moment_μB": 1.74}, "structure": {"cell": {"a": 5.896, "b": 11.327, "c": 8.187}, "sites": [["Ni", "4a", 0, 0, 0], ["Ni", "8e", 0.25, 0.1304, 0.25], ["V", "8f", 0, 0.1238, 0.619], ["O", "8f", 0, -0.0006, 0.2463], ["O", "8f", 0, 0.2496, 0.2285], ["O", "16g", 0.2315, 0.1186, 0.5003]], "relaxed_in": "r²SCAN0", "starting_structure": "a measured one from the Crystallography Open Database", "before_relaxation": {"space_group": "Cmce", "cell": {"a": 5.933, "b": 11.385, "c": 8.239}, "sites": [["Ni", "4a", 0, 0, 0], ["Ni", "8e", 0.25, 0.131, 0.25], ["V", "8f", 0, 0.124, 0.62], ["O", "8f", 0, 0.001, 0.241], ["O", "8f", 0, 0.249, 0.233], ["O", "16g", 0.237, 0.121, 0.495]]}}, "measured": ["Measured at an unlisted temperature: a = 5.933 Å, b = 11.385 Å and c = 8.239 Å (Isasi, Journal of Alloys and Compounds 322, 89, 2001; COD 1526438). The relaxed volume is 1.8% smaller. In the measured cell, the relaxed fractional coordinates put every atom within 0.07 Å of its measured place."], "notes_on_the_results": {"notes": ["Relaxed Ni₃V₂O₈: space group Cmce, 26 atoms in the primitive cell, 10.51 Å³ per atom, 4.93 g/cm³", "Neighbours: Ni1 has 6 O (2 at 2.02 and 4 at 2.08 Å) [NiO₆ octahedron, angles 81 to 99°]. Ni2 has 6 O (2 at 2.01, 2 at 2.06 and 2 at 2.09 Å) [NiO₆ octahedron, angles 86 to 95°]. V has 4 O (2 at 1.68, 1 at 1.69 and 1 at 1.78 Å) [VO₄ tetrahedron]. O1 has 1 V at 1.78 Å and 3 Ni (1 at 2.02 and 2 at 2.09 Å). O2 has 1 V at 1.69 Å and 2 Ni at 2.01 Å. O3 has 1 V at 1.68 Å and 2 Ni at 2.06 and 2.08 Å. The shortest Ni–Ni distance is 2.92 Å, Ni–V 3.33 Å and V–V 3.41 Å.", "Formation energy: −2.313 eV per atom, from fcc Ni (space group Fm-3m, antiferromagnetic in the lowest state that our search found in r²SCAN0, unlike the real metal), bcc V (space group Im-3m) and O₂ molecules.", "Magnetism: undecided, since the lowest states are too close to rank with confidence. One has opposed spins and no net moment, and the results here are for another, which is ferrimagnetic, with a net moment of 2.00 μB per formula unit (μ₀M = 0.171 T). That doubt is from r²SCAN's search. Spins are opposed in half of the Ni1–Ni2 pairs at 2.92 Å and in all of the Ni2–Ni2 pairs at 2.95 Å. The moments within atomic spheres, whose radii are about 0.4 of each atom's shortest bond and so grow with it, are Ni1 1.74; Ni2 ±1.74; O3 0.04 and 0.00 μB. r²SCAN searched the magnetic orders from 19 collinear starts, and its best with opposed spins was then relaxed in r²SCAN0 too. In r²SCAN0 that lies 0.4 meV per Ni above parallel spins, which is too little to rank them. The order that can't be ranked against this one has a net moment. r²SCAN favours opposed spins, so an order that wasn't run in r²SCAN0 may lie lower than either. So that difference isn't given as the energy between orders. In r²SCAN itself, the best order with opposed spins lies 2.0 meV per Ni below parallel spins.", "r²SCAN had relaxed the crystal to 10.53 Å³ per atom.", "Band gap (r²SCAN0): 5.35 eV, indirect, from the zone-boundary point k = (0, 1, 0) to Γ. Both edges belong to the majority spin. The least direct gap within one spin is 5.41 eV, at Γ. On this structure r²SCAN's gap is 2.17 eV, from the zone-boundary point k = (0, 1, 0) to the zone-boundary point k = (0, 0, 0.5), and its least direct gap within one spin is 2.22 eV. Here k is in the reciprocal axes of the conventional cell."]}, "run_times": {"this_calculation": ["The learned potential PET-OMat, first guess at the structure, which DFT may not use (26 atoms): 10 s on 4 vCPUs (AMD EPYC).", "r²SCAN single point, 20 runs: from 8 s (26 atoms, 24 k-points, light settings) to 1.7 min (26 atoms, 160 k-points, spin-polarised) on 4 vCPUs, summing to 9.2 min.", "r²SCAN single point (52 atoms, 12 k-points, spin-polarised, light settings): 3 s on one H100 GPU.", "r²SCAN single point, 6 runs (spin-polarised): from 3 s (26 atoms, 24 k-points, light settings) to 23 s (26 atoms, 160 k-points) on 16 vCPUs (AMD EPYC), summing to 75 s.", "r²SCAN relaxation (26 atoms, 45 k-points, spin-polarised, 6 steps): 68 s on 4 vCPUs (Intel Xeon Platinum 8375C).", "r²SCAN relaxation, 2 runs (26 atoms, 160 k-points, spin-polarised): 36 s (5 steps) and 37 s (4 steps) on 16 vCPUs (AMD EPYC).", "r²SCAN0 single point, 2 runs (26 atoms, 32 k-points, spin-polarised): 71 s to 3.3 min each on 16 vCPUs.", "PBEsol+U single point, 2 runs (26 atoms, 12 k-points, spin-polarised): 14 to 15 s each on 4 vCPUs (Intel Xeon Platinum 8259CL).", "r²SCAN0 single point, 2 runs (26 atoms, 32 k-points, spin-polarised): 5.2 to 5.9 min each on 16 vCPUs (AMD EPYC).", "r²SCAN0 relaxation, 2 runs (26 atoms, 32 k-points, spin-polarised, 6 steps): 7.0 to 9.8 min each on 16 vCPUs.", "r²SCAN single point with band energies, 3 runs (26 atoms, 160 k-points, spin-polarised): from 27 s (bands at 15 k-points) to 35 s (bands at 24 k-points) on 16 vCPUs, summing to 97 s.", "r²SCAN0 single point with band energies (26 atoms, 24 k-points, bands at 3 k-points, spin-polarised): 2.5 min on 16 vCPUs (Intel Xeon).", "Together these used 11 vCPU-hours and 3 s of an H100."]}}